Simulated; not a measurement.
{"property": "migration barrier of a dopant or an impurity", "host": "Pt", "host_structure": "fcc", "guest": "Au", "defect": "Au on a site of Pt, paired with a vacancy of Pt", "definition": "The highest point of the lowest path that was found on which the guest can travel without end in at least one direction, counted from the defect's lowest form (a form is a relaxed local minimum). As for diffusion in equilibrium, the path needn't pass through that form, though a guest that starts there has to get out of it first. Only paths on which the vacancy stays within 4.0 Å of the guest's site count, so the path has any way that the vacancy needs round the guest as well as their exchange. It leaves out the energy to form the vacancy.", "method": "Plane-wave PAW DFT in our DFT code, on the host's r²SCAN lattice, with the supercell fixed and all atoms free. Forms were relaxed from many starts and joined by climbing-image elastic bands, in r²SCAN at 420 eV, in 108 sites with 2×2×2 k-points. In all it took 7 relaxations and 9 bands in r²SCAN. r²SCAN's barrier is from single points on the deciding structures, at 520 eV with 4×4×4 k-points. It has no spin polarisation. There is no zero-point, thermal, spin–orbit or added dispersion term.", "known_errors": "r²SCAN missed 10 measured activation energies of solutes in Cu and Al by 0.23 eV on average (at worst 0.56 too low). No other host was checked. The search can miss a lower form or path. A second one, with other random starts and twice the effort, moved 3 of 97 barriers by over 0.1 eV. VASP, on the same structures, came within 0.02 eV of 18 r²SCAN barriers of closed-shell defects in hosts with a gap, on average, and 0.11 at worst.", "migration_barrier_eV": {"r2SCAN": 1.16}, "r2SCAN_barrier_is_for_travel": "in all three dimensions", "highest_hop_in_which_the_guest_moves": {"top_over_the_lowest_form_eV": {"r2SCAN": 0.7}, "top_over_its_own_lower_end_in_r2SCAN_as_relaxed_eV": 0.83}, "diffusion_by_thermal_vacancies": {"about": "The activation energy is the formation energy, less the binding (positive if they attract), plus the migration barrier, all in r²SCAN.", "r2SCAN_vacancy_formation_eV": 0.58, "r2SCAN_binding_of_the_lowest_pair_eV": 0.0, "r2SCAN_activation_energy_eV": 1.74}, "directions": {"about": "These are r²SCAN's as relaxed, and those by extent count from form A. Directions and planes are in the conventional cell, and stand for their equivalents, which together may span more dimensions than one path does. All but the lowest had a lighter search, and so are upper bounds.", "r2SCAN_barriers_by_extent_of_travel_eV": {"in all three dimensions": 1.39}}, "path": {"about": "Structures and energies here are r²SCAN's as relaxed, before the final single points, and energies count from form A. A letter stands for all of a form's copies by symmetry, and a hop may be taken either way. Up to five of the lowest forms are listed, with those on the path. Other atoms than those named may lie well off their sites.", "forms": {"A": {"r2SCAN_energy_eV": 0.0, "is": "Au on a site of Pt, with a site of Pt empty 2.8 Å from its own. Nearest to the guest are 11 Pt at 2.74 to 2.90 Å."}, "B": {"r2SCAN_energy_eV": 0.09, "is": "Au on a site of Pt, with a site of Pt empty 3.9 Å from its own. Nearest to the guest are 12 Pt at 2.79 to 2.81 Å."}}, "hops": [{"hop": 1, "between": ["A", "B"], "largest_moves": "Pt by 2.6 Å", "r2SCAN_energies_along_it_eV": [0.0, 0.32, 1.11, 1.39, 1.14, 0.37, 0.09], "is_the_highest": true}, {"hop": 2, "between": ["A", "A"], "largest_moves": "Au by 2.5 Å", "r2SCAN_energies_along_it_eV": [0.0, 0.22, 0.63, 0.83, 0.66, 0.2, 0.0]}], "a_sequence_of_hops_that_repeats": [1, 1, 2], "at_the_highest_saddle": "Nearest to the guest are 12 Pt at 2.74 to 2.94 Å."}, "r2SCAN_as_relaxed_by_sites_in_the_supercell_eV": {"108": 1.39}, "structures": {"about": "The cells are the host's r²SCAN ones. The atoms are those within 4.5 Å of the guest, in Å from it, as r²SCAN relaxed them. The saddle needn't lie beside the lowest form.", "space_group": "Fm-3m (225)", "conventional_cell_ang": [[3.94, 0.0, 0.0], [0.0, 3.94, 0.0], [0.0, 0.0, 3.94]], "supercell_ang": [[0.0, 0.0, 11.82], [11.82, 0.0, 0.0], [0.0, 11.82, 0.0]], "lowest_form": ["Au 0.00 0.00 0.00", "Pt 1.90 -0.05 1.97", "Pt 1.90 -0.05 -1.97", "Pt -0.05 1.90 1.97", "Pt -0.05 1.90 -1.97", "Pt -2.05 1.90 0.00", "Pt 1.90 -2.05 0.00", "Pt -0.07 -2.04 1.97", "Pt -2.04 -0.07 1.97", "Pt -0.07 -2.04 -1.97", "Pt -2.04 -0.07 -1.97", "Pt -2.05 -2.05 0.00", "Pt -0.04 3.79 0.00", "Pt 3.80 -0.04 0.00", "Pt -0.07 -0.07 -3.93", "Pt -0.07 -0.07 3.93", "Pt -4.02 -0.08 0.00", "Pt -0.08 -4.02 0.00"], "highest_saddle": ["Au 0.00 0.00 0.00", "Pt 1.87 -0.08 2.00", "Pt 1.87 -0.08 -2.00", "Pt -1.95 1.95 0.00", "Pt 1.86 -2.08 0.00", "Pt -0.12 1.84 2.13", "Pt -0.12 1.84 -2.13", "Pt -2.06 -0.10 -1.96", "Pt -2.06 -0.10 1.96", "Pt -0.09 -2.08 -1.97", "Pt -0.09 -2.08 1.97", "Pt -2.04 -2.08 0.00", "Pt 0.93 2.79 0.00", "Pt 3.74 -0.04 0.00", "Pt -0.11 -0.16 -3.98", "Pt -0.11 -0.16 3.98", "Pt -4.02 -0.08 0.00", "Pt -0.08 -4.09 0.00"]}, "warnings_in_any_run_including_those_set_aside": {"cutoff_below_recommended": "The cutoff of 420 eV is below the recommended 500 eV."}, "run_times": ["a stretch of the search, which is many r²SCAN relaxations and elastic bands, in our DFT code, 2 runs (107 atoms): 2,043 to 6,739 s each on 16 vCPUs (AMD EPYC).", "r²SCAN single point, at the higher cutoff and on the finer mesh, in our DFT code, 5 runs (107 atoms): 506 to 739 s each on 16 vCPUs (AMD EPYC).", "r²SCAN relaxation and single point of a cell without the pair, in our DFT code, 3 runs (107 to 108 atoms): 673 to 891 s each on 16 vCPUs (AMD EPYC)."]}